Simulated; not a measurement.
{"formula": "Be2Sn2AsP3", "space_group": "C2", "property": "lattice thermal conductivity", "of": {"temperature_K": 300}, "method": {"name": "the phonons' Boltzmann equation with three-phonon, four-phonon and isotope scattering, and wave-like tunnelling between branches, on forces from r²SCAN", "program": "The DFT code, phono3py 4.13 and FourPhonon 1.3, with our own scripts for the force constants", "known_error": "In our test of r²SCAN near 300 K on 44 crystals that are bonded in three dimensions, it lay typically 13% above single crystals' measured values and 50% above polycrystals', and one in ten was off by a factor of 2."}, "notes": ["As and P are ordered here on sites with like surroundings, over which a real sample may mix them at random. The conductivity is the ordered model's. Scattering by disorder is left out, so the disordered alloy's may be several times lower, above all where it mixes unlike masses.", "The conductivity is a mean over directions, for the perfect lattice as it is at 0 K, whether or not that survives to this temperature.", "The force constants were fitted to the forces in 178 randomly displaced supercells, with Born charges found by perturbation theory with r²SCAN.", "The strongest bonds set the cubic forces' share, which says little of a loosely held atom.", "The carriers' medians are weighted by the heat that each mode carries, and that of the free path needn't be the product of the other two. These medians follow whichever modes still carry the heat, so more scattering can raise them.", "Branches are counted from the lowest at each wavevector.", "The phonons' mesh has 1,210 wavevectors, and a listed mode's share of the heat is that of all its equivalent wavevectors together. The modes nearest Γ also stand for the longer waves that the mesh misses, so their shares, and those of the lowest frequencies, depend on the mesh.", "The grains' walls are taken to scatter every phonon. The values by axis within one grain have the bulk crystal's tunnelling.", "Wavevectors q are in the reciprocal axes of the conventional cell.", "The values leave out spin–orbit coupling."], "values": {"conductivity_W_per_m_K": 28, "conductivity_by_axis_W_per_m_K": {"a": 27, "b": 27, "c": 29}, "principal_conductivities_W_per_m_K": [27, 27, 30], "isotopically_pure_conductivity_W_per_m_K": 31, "conductivity_in_100_nm_grains_W_per_m_K": 7.7, "conductivity_by_axis_within_one_100_nm_grain_W_per_m_K": {"a": 7.5, "b": 7.8, "c": 7.9}, "frequency_below_which_heat_is_carried_in_100_nm_grains_cm-1": {"50%": 72, "90%": 200}, "percent_of_heat_by_the_lowest_three_branches_in_100_nm_grains": 69, "lattice_thermal_diffusivity_mm2_per_s": 16, "isochoric_heat_capacity_MJ_per_m3_K": 1.69, "heat_carriers": {"median_free_path_nm": 400, "median_speed_km_per_s": 2.9, "median_lifetime_ps": 130, "percent_of_heat_capacity_that_carries_half_the_heat": 0.76}, "frequency_below_which_heat_is_carried_cm-1": {"50%": 55, "90%": 91}, "percent_of_heat_by_frequency_cm-1": {"0 to 20": 2, "20 to 40": 31, "40 to 60": 31, "60 to 80": 21, "80 to 100": 7, "100 to 120": 3, "over 120": 5}, "percent_of_heat_by_branch": {"1": 38, "2": 24, "3": 28, "4": 2, "5": 2, "6": 2, "7 to 24": 4}, "modes_that_carry_the_most_heat": [{"branch": 3, "at": "q = (0, 1/11, 0)", "equivalent_wavevectors": 2, "frequency_cm-1": 30, "speed_km_per_s": 5.3, "lifetime_ps": 430, "percent_of_heat": 3.2}, {"branch": 1, "at": "q = (1/5, 1/11, 0)", "equivalent_wavevectors": 4, "frequency_cm-1": 24, "speed_km_per_s": 2.9, "lifetime_ps": 730, "percent_of_heat": 2.8}, {"branch": 3, "at": "q = (1/5, 0, 0)", "equivalent_wavevectors": 2, "frequency_cm-1": 32, "speed_km_per_s": 5.2, "lifetime_ps": 320, "percent_of_heat": 2.4}, {"branch": 1, "at": "q = (0, 1/11, 1/11)", "equivalent_wavevectors": 4, "frequency_cm-1": 25, "speed_km_per_s": 2.9, "lifetime_ps": 550, "percent_of_heat": 2.2}, {"branch": 3, "at": "q = (0, 1/11, 1/11)", "equivalent_wavevectors": 4, "frequency_cm-1": 50, "speed_km_per_s": 5.6, "lifetime_ps": 140, "percent_of_heat": 2.1}, {"branch": 3, "at": "q = (0, 0, 1/11)", "equivalent_wavevectors": 2, "frequency_cm-1": 35, "speed_km_per_s": 5.5, "lifetime_ps": 230, "percent_of_heat": 2.0}, {"branch": 1, "at": "q = (1/5, 0, −1/11)", "equivalent_wavevectors": 2, "frequency_cm-1": 20, "speed_km_per_s": 3.3, "lifetime_ps": 550, "percent_of_heat": 1.7}, {"branch": 1, "at": "q = (0, 0, 1/11)", "equivalent_wavevectors": 2, "frequency_cm-1": 20, "speed_km_per_s": 3.4, "lifetime_ps": 530, "percent_of_heat": 1.7}], "heat_capacity_weighted_anharmonic_linewidth_percent_of_frequency": 0.35, "cubic_forces_at_classical_thermal_displacements_percent_of_harmonic": 16, "four_phonon_percent_of_heat_carrying_phonons_scattering": 5, "tunnelling_percent_of_conductivity": 0}, "structure": {"cell": {"a": 12.241, "b": 5.459, "c": 5.459, "beta": 116.31}, "sites": [["Be", "4c", 0.1285, 0, 0.3872], ["Sn", "4c", 0.1259, 0.5118, 0.872], ["As", "2a", 0, 0.2001, 0], ["P", "2b", 0, 0.8081, 0.5], ["P", "4c", 0.2499, 0.2562, 0.7005]], "relaxed_in": "r²SCAN", "starting_structure": "a calculated one from the Open Quantum Materials Database"}, "ground_state": {"method": "r²SCAN", "program": "dft", "energy_above_hull_meV_per_atom": 6, "magnetic_order": "none"}, "notes_on_the_results": {"notes": ["The direction of the lowest principal value lies 11° from a.", "The conductivity would be 6% higher without four-phonon scattering, and unchanged in the relaxation-time approximation.", "Our own correction for the longest sound waves, which phono3py's mesh samples poorly, gives 14% of the conductivity.", "By the fitted force constants, the lowest optical mode at Γ is 99 cm⁻¹, with 73% of its kinetic energy on Sn, 13% on As and 13% on P; and the lowest mode of the waves that double the cell, at q = (1/2, 1/2, 1/2), is 69 cm⁻¹, with 66% of its kinetic energy on Sn and 25% on As.", "A separate calculation of its harmonic spectrum, by frozen waves, found no imaginary mode at its own wavevectors.", "The remaining notes are on the crystal's structure and ground state.", "At its size, the gap in r²SCAN is typically 20 to 40% too narrow, by our tests, and can be under half the real one."]}, "run_times": {"this_property": ["Drawing of randomly displaced supercells: 1 s on 4 vCPUs (Intel Xeon).", "r²SCAN single point, 106 runs: from 13 s (24 atoms, 12 k-points) to 30 s (32 atoms, 12 k-points) on 4 vCPUs (AMD EPYC), summing to 35 min.", "r²SCAN single point, 76 runs: from 8 s (40 atoms, 9 k-points) to 16 s (40 atoms, 12 k-points) on 16 vCPUs (AMD EPYC), summing to 13 min.", "r²SCAN DFPT permittivity and Born charges with their ground state (8 atoms, 128 k-points, 432-point k-mesh for the density and further k-points of its own for the field's response): 44 s on 16 vCPUs (AMD EPYC).", "phono3py and FourPhonon, phonon Boltzmann transport with three-phonon scattering and randomly sampled four-phonon processes, after a fit of force constants to given forces (8 atoms, 1,210 three-phonon q-points): 4.8 min on 16 vCPUs (Intel Xeon).", "Together these used 7.4 vCPU-hours."]}}